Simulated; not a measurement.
{"series": "Monolayers with N on the site of an atom", "what_changes": "the host", "about": "These values are gathered from the members' own records, and the series may have further members that aren't given here. A pair of members is compared in the methods that have both. The methods disagree on it if two put it in opposite orders, each by more than any stated margin, and it's otherwise too close to tell if one is within that margin. Signs are counted likewise. A percentage is null where the mean size is within the margin. Agreement between methods doesn't show that they're right.", "quantities": [{"quantity": "the neutral defect's formation energy, with every element from its own phase, in eV", "methods_and_checks": ["Plane-wave DFT, of single defects or pairs in free-standing monolayers, in cells of 72 to 252 sites at Γ, with no spin–orbit coupling. Each charge's lowest shape and spin was searched for, and charged cells are corrected to a lone defect. HSE06, r²SCAN+rVV10 and rev-vdW-DF2 are relaxed on their own lattices. The screened hybrid, whose exact exchange follows the sheet's screening, is a single point on HSE06's structure. X_Y is X on a site of Y, v a vacancy, ad an adatom and i an interstitial. The levels missed their lab check, by about 15% of the gap against 12 that were measured on substrates, and ordered those no better than chance. HSE06's type of doping was right in 24 of 26 cases. No formation energy was checked against a measurement."], "members": [{"member": "N_P in phosphorene", "HSE06": 0.85, "r²SCAN+rVV10": 0.67, "rev-vdW-DF2": 0.6}, {"member": "N_As in arsenene", "HSE06": 2.03, "r²SCAN+rVV10": 1.73, "rev-vdW-DF2": 1.58}, {"member": "N_Sb in antimonene", "HSE06": 2.22, "r²SCAN+rVV10": 1.83, "rev-vdW-DF2": 1.7}], "agreement": {"margin": 0.1, "all methods": {"on_each_member's_sign": {"agree": 3, "disagree": 0}, "on_each_pair's_order": {"agree": 2, "disagree": 0, "too_close_to_tell": 1}}, "r²SCAN+rVV10 against HSE06": {"on_each_member's_sign": {"agree": 3, "disagree": 0}, "on_each_pair's_order": {"agree": 2, "disagree": 0, "too_close_to_tell": 1}, "mean_difference": -0.29, "mean_absolute_difference_as_percent_of_the_mean_size": 17.1, "mean_absolute_difference_in_changes_between_members_as_percent_of_their_mean_size": 15.3}, "rev-vdW-DF2 against HSE06": {"on_each_member's_sign": {"agree": 3, "disagree": 0}, "on_each_pair's_order": {"agree": 3, "disagree": 0}, "mean_difference": -0.407, "mean_absolute_difference_as_percent_of_the_mean_size": 23.9, "mean_absolute_difference_in_changes_between_members_as_percent_of_their_mean_size": 19.7}}}, {"quantity": "the (+1/0) level, in eV above the middle of each method's own gap", "methods_and_checks": ["Plane-wave DFT, of single defects or pairs in free-standing monolayers, in cells of 72 to 252 sites at Γ, with no spin–orbit coupling. Each charge's lowest shape and spin was searched for, and charged cells are corrected to a lone defect. HSE06, r²SCAN+rVV10 and rev-vdW-DF2 are relaxed on their own lattices. The screened hybrid, whose exact exchange follows the sheet's screening, is a single point on HSE06's structure. X_Y is X on a site of Y, v a vacancy, ad an adatom and i an interstitial. The levels missed their lab check, by about 15% of the gap against 12 that were measured on substrates, and ordered those no better than chance. HSE06's type of doping was right in 24 of 26 cases. No formation energy was checked against a measurement."], "members": [{"member": "N_P in phosphorene", "note": "No such level was found in or near the gap."}, {"member": "N_As in arsenene", "note": "HSE06's gap is 2.27 eV.", "HSE06": -1.48, "screened hybrid": -1.48, "r²SCAN+rVV10": -1.44}, {"member": "N_Sb in antimonene", "note": "HSE06's gap is 1.80 eV.", "HSE06": -1.38, "screened hybrid": -1.38}], "agreement": {"margin": 0.1, "all methods": {"on_each_member's_sign": {"agree": 2, "disagree": 0}, "on_each_pair's_order": {"agree": 0, "disagree": 0, "too_close_to_tell": 1}}, "screened hybrid against HSE06": {"on_each_member's_sign": {"agree": 2, "disagree": 0}, "on_each_pair's_order": {"agree": 0, "disagree": 0, "too_close_to_tell": 1}, "mean_difference": 0.0, "mean_absolute_difference_as_percent_of_the_mean_size": 0.0, "mean_absolute_difference_in_changes_between_members_as_percent_of_their_mean_size": 0.0}}}, {"quantity": "the (0/-1) level, in eV above the middle of each method's own gap", "methods_and_checks": ["Plane-wave DFT, of single defects or pairs in free-standing monolayers, in cells of 72 to 252 sites at Γ, with no spin–orbit coupling. Each charge's lowest shape and spin was searched for, and charged cells are corrected to a lone defect. HSE06, r²SCAN+rVV10 and rev-vdW-DF2 are relaxed on their own lattices. The screened hybrid, whose exact exchange follows the sheet's screening, is a single point on HSE06's structure. X_Y is X on a site of Y, v a vacancy, ad an adatom and i an interstitial. The levels missed their lab check, by about 15% of the gap against 12 that were measured on substrates, and ordered those no better than chance. HSE06's type of doping was right in 24 of 26 cases. No formation energy was checked against a measurement."], "members": [{"member": "N_P in phosphorene", "note": "No such level was found in or near the gap."}, {"member": "N_As in arsenene", "note": "HSE06's gap is 2.27 eV. The defect overlaps its images, so this value depends on the cell's size. In r²SCAN+rVV10 it moves by +0.22 eV from Γ to the zone's boundary.", "HSE06": 1.27, "screened hybrid": 1.25, "r²SCAN+rVV10": 1.13}, {"member": "N_Sb in antimonene", "note": "HSE06's gap is 1.80 eV. The defect overlaps its images, so this value depends on the cell's size. In r²SCAN+rVV10 it moves by +0.17 eV from Γ to the zone's boundary.", "HSE06": 0.93, "screened hybrid": 0.93, "r²SCAN+rVV10": 0.81, "rev-vdW-DF2": 0.73}], "agreement": {"margin": 0.1, "all methods": {"on_each_member's_sign": {"agree": 2, "disagree": 0}, "on_each_pair's_order": {"agree": 1, "disagree": 0}}, "screened hybrid against HSE06": {"on_each_member's_sign": {"agree": 2, "disagree": 0}, "on_each_pair's_order": {"agree": 1, "disagree": 0}, "mean_difference": -0.01, "mean_absolute_difference_as_percent_of_the_mean_size": 0.9, "mean_absolute_difference_in_changes_between_members_as_percent_of_their_mean_size": 5.9}, "r²SCAN+rVV10 against HSE06": {"on_each_member's_sign": {"agree": 2, "disagree": 0}, "on_each_pair's_order": {"agree": 1, "disagree": 0}, "mean_difference": -0.13, "mean_absolute_difference_as_percent_of_the_mean_size": 11.8, "mean_absolute_difference_in_changes_between_members_as_percent_of_their_mean_size": 5.9}}}]}